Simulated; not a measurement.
{"material": "A free film of monoclinic (P2₁/c) Hf0.5Zr0.5O2 with (-101) faces, 8 layers of cations thick, at its crystal's own lattice, with 3 × (O added as a peroxide) on each face of the cell", "series": ["A free film of monoclinic (P2₁/c) Hf0.5Zr0.5O2 with (-101) faces, 8 layers of cations thick, at its crystal's own lattice, with both faces ended alike. What changes is the ending.", "A free film of a compound in the phase monoclinic (P2₁/c) with (-101) faces, 8 layers of cations thick, at its crystal's own lattice, with 3 × (O added as a peroxide) on each face of the cell. What changes is the compound.", "A free film of Hf0.5Zr0.5O2 with faces that come from the fluorite cube's {110}, 8 layers of cations thick, at its crystal's own lattice, with 3 × (O added as a peroxide) on each face of the cell. What changes is the phase and its face.", "A free film of monoclinic (P2₁/c) Hf0.5Zr0.5O2 with (-101) faces, 8 layers of cations thick, at its crystal's own lattice, with n × (O added as a peroxide) on each face of the cell. What changes is the number n."], "method": "Plane-wave PAW DFT in VASP 6.6.1, with static nuclei and a 600 eV cutoff, on a neutral periodic film of Zr8Hf8O38 with 14 Å of vacuum and a dipole correction. It was cut from the crystal's r²SCAN+rVV10 structure (indexed on a cell of 5.107, 5.209 and 5.268 Å at 90.0°, 99.2° and 90.0°), with a face of 5.209 × 6.726 Å at 90.0°. Hf and Zr fill alternate planes, which cross the film. Energies are on a 2×1 k-mesh that is shifted off Γ. Levels are on a 2×2 one with Γ, which can miss a band's edge, and so are HSE06's energies, as differences from r²SCAN+rVV10's. One-shot HSE06 is HSE06's energy and levels on r²SCAN+rVV10's orbitals, without self-consistency. There is no vibrational energy, substrate or electrode. The learned potential PET-MAD, with an electrostatic term of ours, relaxed 589 arrangements of a face on 2 cuts of the crystal, with the inside held, and then 63 whole films. With its steps, r²SCAN+rVV10 relaxed 4 structures, and this is the lowest that keeps the phase. The others ended +0.22, +0.33 and +0.35 eV from it. No larger cell was searched, and no other phase unless the film fell into it. Every atom was free, with no symmetry. The other functionals' values are single points on that structure and on its crystal's. By our own marks, a film keeps its phase if at most a twentieth of its middle layers' bonds break, as few are new, and as vectors they lie within 0.42 Å of the crystal's on average. A bond that moves by over 1.2 Å counts as broken.", "known_errors": ["We have no measured energy for this sort of ending.", "The crystals' ionisation energies in HSE06, one-shot or self-consistent, against 9 from photoemission on oxides and GaN: 7% off on average (our mark is 10%), and 3 are too large in size; the changes between them are 71% off (mark 50%), and 24 of 27 go the right way. This missed our marks.", "A search with twice the effort, from another seed, found a lower form, by over 0.02 J/m², in 3 of 34 films with an ending or moved ions that keep their phase. The largest gain was 0.09 J/m², or 8% of their mean surface energy.", "The records give the forms so found, but a film with no such start may have missed as much.", "In PBEsol, Quantum ESPRESSO's energies for each area differ from VASP's by 1.1% on average, in 82 of our bare films.", "On average over the 306 of our bare Hf0.5Zr0.5O2 films that had both, one-shot HSE06 differs from self-consistent HSE06 by 0.2% in the energy for each area, +0.05 eV (+0.6%) in the ionisation energy and +0.13 eV (+2.4%) in the gap."], "thickness_at_the_crystal's_density_nm": 1.58, "r²SCAN+rVV10_phase": "Of the 78 bonds that its middle has as cut, it has broken 0, and it has made 0 new. As vectors they lie 0.06 Å from the crystal's. The coordination there is 6.7. So it keeps its phase.", "energies": {"about": "The film's energy over that of its crystal and the gases, for the area of its two faces, so it's their mean. The cell takes up 3 O2, as free molecules at 0 K.", "surface_energy_J_per_m2": {"r²SCAN+rVV10": 2.261, "r²SCAN": 2.156, "PBEsol": 1.859, "LDA": 1.718, "one-shot HSE06": 2.206, "spread_as_percent_of_the_main_value": 24}, "the_compound's_usual_phase": "monoclinic (P2₁/c)", "the_film's_energy_over_that_phase's_crystal_and_the_gases_meV_per_cation": {"r²SCAN+rVV10": 618.1, "r²SCAN": 589.3, "PBEsol": 508.0, "LDA": 469.6, "one-shot HSE06": 602.9}, "coverage": "8.56 × (O added as a peroxide) per nm²", "energy_of_the_change_from_the_bare_film_eV": {"for": "each (O added as a peroxide)", "r²SCAN+rVV10": 0.39, "r²SCAN": 0.458, "PBEsol": 0.332, "LDA": 0.102, "one-shot HSE06": 0.577, "methods_agree_on_the_sign": "yes"}}, "r²SCAN+rVV10_stress": {"about": "The film's stress beyond its crystal's, as the mean of its two faces. It's positive where a face would shrink, and x is along the cell's first axis.", "surface_stress_N_per_m": {"xx": -0.74, "yy": 1.62, "xy": 0.0}}, "levels_eV": {"the_top's_vacuum_over_the_bottom's": {"r²SCAN+rVV10": 0.0, "r²SCAN": 0.0, "PBEsol": 0.0, "LDA": 0.0}, "about_the_edges": "Against the vacuum beside each face. The film's own edges are its last filled and first empty levels, wherever in the film they lie. The crystal's edges are those of the bulk, placed by the mean potential at the middle layers' cations, so they leave out surface states and confinement.", "the_film's_own_edges": {"r²SCAN+rVV10": {"top": {"ionisation_energy": 7.37, "electron_affinity": 4.01}, "bottom": {"ionisation_energy": 7.37, "electron_affinity": 4.01}, "gap": 3.36}, "one-shot HSE06": {"top": {"ionisation_energy": 8.25, "electron_affinity": 3.54}, "bottom": {"ionisation_energy": 8.25, "electron_affinity": 3.55}, "gap": 4.7}}, "the_crystal's_edges": {"r²SCAN+rVV10": {"top": {"ionisation_energy": 8.31, "electron_affinity": 4.04}, "bottom": {"ionisation_energy": 8.31, "electron_affinity": 4.05}, "gap": 4.27}, "one-shot HSE06": {"top": {"ionisation_energy": 9.04, "electron_affinity": 3.6}, "bottom": {"ionisation_energy": 9.05, "electron_affinity": 3.6}, "gap": 5.45}}, "change_in_the_crystal's_ionisation_energy_from_the_bare_film_as_the_faces'_mean": {"r²SCAN+rVV10": 1.61, "one-shot HSE06": 1.6, "methods_agree_on_the_sign": "yes"}, "a_triplet's_energy_over_this_state_in_r²SCAN+rVV10": "about 3.3. "}, "r²SCAN+rVV10_structure": {"about": "Coordinations are Hoppe's effective ones, with their weighted bond lengths. An anion's charge is Bader's, with its hydrogens'. A face's anions are those down to 1.2 Å under its outer layer of cations.", "space_group_within_0.05_A": "P2_1", "its_cut_leaves_two_like_faces": true, "the_crystal": {"coordination": 6.7, "bond_A": 2.134, "bader_charge_e": 2.66, "anions": ["4 O on 3 cations at 2.09 Å, -1.31 e", "4 O on 4 cations at 2.20 Å, -1.36 e"]}, "layers_of_cations_from_the_top": {"coordination": [7.2, 7.2, 6.7, 6.7, 6.7, 6.7, 7.2, 7.2], "bond_A": [2.146, 2.145, 2.133, 2.134, 2.134, 2.133, 2.145, 2.145], "bader_charge_e": [2.62, 2.65, 2.66, 2.66, 2.66, 2.66, 2.65, 2.62]}, "spacings_between_them_A": [2.054, 1.999, 1.974, 1.986, 1.975, 1.998, 2.054], "their_changes_from_the_crystal's_percent": [4.2, 1.1, 0.2, 0.4, 0.2, 1.0, 4.2], "each_face's_anions_and_any_foreign_ones_inside": {"top": ["1 O on 3 cations at 2.09 Å, -1.28 e", "1 O of a peroxide on 1 cation at 1.99 Å, -0.55 e", "3 O of a peroxide on 2 cations at 2.21 Å, -0.64 e", "2 O of a peroxide on 3 cations at 2.21 Å, -0.76 e"], "bottom": ["1 O on 3 cations at 2.09 Å, -1.28 e", "1 O of a peroxide on 1 cation at 1.99 Å, -0.55 e", "3 O of a peroxide on 2 cations at 2.22 Å, -0.64 e", "2 O of a peroxide on 3 cations at 2.21 Å, -0.76 e"]}, "cell_A": [[5.209, 0.0, 0.0], [0.0, 6.726, 0.0], [0.0, 0.0, 31.9]], "fractional_positions": {"O": "0.9882 0.9412 0.7798; 0.1870 0.3781 0.7513; 0.8461 0.8110 0.7507; 0.7336 0.3927 0.7195; 0.3437 0.8033 0.7159; 0.2204 0.3044 0.7076; 0.1449 0.9061 0.6903; 0.6791 0.0667 0.6817; 0.7552 0.6448 0.6596; 0.2583 0.5763 0.6514; 0.3245 0.1563 0.6296; 0.8316 0.3231 0.6196; 0.7631 0.9066 0.5976; 0.2512 0.8365 0.5892; 0.1728 0.4153 0.5650; 0.6699 0.5843 0.5592; 0.7504 0.1630 0.5351; 0.2658 0.0930 0.5275; 0.3403 0.6796 0.5027; 0.8404 0.8391 0.4972; 0.7658 0.4257 0.4724; 0.2504 0.3556 0.4649; 0.1696 0.9343 0.4407; 0.6727 0.1034 0.4350; 0.7510 0.6822 0.4108; 0.2630 0.6121 0.4023; 0.3316 0.1957 0.3803; 0.8245 0.3625 0.3704; 0.7582 0.9425 0.3485; 0.2550 0.8740 0.3404; 0.1785 0.4521 0.3182; 0.6450 0.6126 0.3097; 0.7200 0.2142 0.2924; 0.8434 0.7156 0.2840; 0.2333 0.1260 0.2805; 0.3457 0.7077 0.2493; 0.6867 0.1408 0.2487; 0.4879 0.5774 0.2202", "Zr": "0.9241 0.1174 0.7307; 0.4688 0.8679 0.6484; 0.9692 0.6123 0.6011; 0.4673 0.3885 0.5226; 0.9672 0.1300 0.4774; 0.4691 0.9064 0.3989; 0.9686 0.6509 0.3516; 0.4238 0.4014 0.2693", "Hf": "0.0231 0.6017 0.7094; 0.5507 0.3546 0.6629; 0.0482 0.1278 0.5849; 0.5485 0.8710 0.5397; 0.0485 0.6477 0.4603; 0.5482 0.3909 0.4151; 0.0505 0.1642 0.3371; 0.5228 0.9171 0.2905"}}, "notes_on_the_results": {"doubts": ["The bare film that its change counts from lies on another cut of the crystal, so that change includes rearranging the film from one cut to the other."]}, "run_times": ["a crystal's r²SCAN+rVV10 relaxation in VASP, with steps from PET-MAD (12 atoms): 255 s on 16 vCPUs (AMD EPYC).", "a search of the faces with the learned potential PET-MAD, 6 runs (48 to 54 atoms): 164 to 491 s each on 16 vCPUs (AMD EPYC, Intel Xeon).", "a film's r²SCAN+rVV10 relaxation in VASP, with steps from PET-MAD, 10 runs (48 to 54 atoms): 436 to 1,293 s each on 16 vCPUs (AMD EPYC, Intel Xeon).", "relaxations with the learned potential PET-MAD, 2 runs (48 to 54 atoms): 22 to 52 s each on 8 vCPUs (AMD EPYC).", "a film's single points in VASP, in r²SCAN+rVV10, r²SCAN, PBEsol and the LDA, with Bader's charges by critic2, 2 runs (48 to 54 atoms): 437 to 636 s each on 16 vCPUs (Intel Xeon).", "a film's r²SCAN+rVV10 single point in VASP, as a triplet (54 atoms): 1,829 s on 16 vCPUs (Intel Xeon).", "a film's one-shot HSE06 single point in VASP, after one in r²SCAN+rVV10, 2 runs (48 to 54 atoms): 672 to 831 s each on 16 vCPUs (AMD EPYC, Intel Xeon).", "a crystal's single points in VASP, in r²SCAN+rVV10, r²SCAN, PBEsol and the LDA, with Bader's charges by critic2 (12 atoms): 119 s on 8 vCPUs (Intel Xeon).", "a crystal's one-shot HSE06 single point in VASP, after one in r²SCAN+rVV10, 2 runs (12 atoms): 100 to 210 s each on 8 vCPUs (AMD EPYC, Intel Xeon).", "a crystal's single points in VASP, in r²SCAN+rVV10, r²SCAN, PBEsol and the LDA, with Bader's charges by critic2 (12 atoms): 322 s on 16 vCPUs (AMD EPYC).", "a film's HSE06 single point in VASP, after one in r²SCAN+rVV10 (48 atoms): 4,838 s on 32 vCPUs (Intel Xeon).", "a crystal's HSE06 single point in VASP, after one in r²SCAN+rVV10 (12 atoms): 904 s on 16 vCPUs (AMD EPYC).", "a molecule's r²SCAN+rVV10 relaxation in VASP, with steps from PET-MAD, and its single points in the other functionals (2 atoms): 832 s on 16 vCPUs (AMD EPYC)."]}